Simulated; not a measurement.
{"reaction": "[As(C₃H₃O₄)(OH)₂] ⇌ [As(C₃H₂O₄)(OH)₂]⁻ + H⁺", "what": "Loss of a proton from As(III) with 1 × malonate, at a net charge of 0", "ligand": {"name": "malonate", "as_a_neutral_molecule": "C₃H₄O₄", "SMILES_without_its_movable_protons,_and_with_its_donors_numbered": "[O-:1]C(=[O:2])CC([O-:3])=[O:4]"}, "about": "An equilibrium in water at 25 °C and infinite dilution, of the sort that decides what wet etches, cleans and polishes dissolve and keep in solution. A complex here has one central atom, and is given in its lowest form found, with whatever number of bound waters that has. Ions and ligands are crossed to fill series, so many of these species would really precipitate, polymerise or react further, or form too slowly to be seen, and none of that is considered.", "series": ["Loss of a proton from M(III) with 1 × malonate, at a net charge of 0", "Loss of a proton from As(III) with 1 × L, at a net charge of 0", "Loss of a proton from As(III) with n × malonate, at a net charge of 0", "Loss of a proton from As(III) with 1 × malonate, at a net charge of q"], "method": {"solvent": "There are two models of the water, both inside a continuum. The fuller one gives each solute 12 explicit outer waters, beyond any that are bound to its centre. The other has no outer waters. The continuum has no hydrogen bonds, and hydrates small or highly charged ions too weakly, so without outer waters a reaction that neutralises charge is often too favourable by many powers of ten.", "structures": "The learned potential OrbMol-v2, with a cheap continuum and corrections from DFT, searched the number of bound waters, the donors, the protons' places, the shape and the conformation. The lowest forms were then relaxed in B3LYP-D4 by PySCF, in C-PCM water with SMD's radii, with def2-SVP on H to F, def2-TZVP on heavier atoms (less the main groups' f functions), and diffuse functions on N, chalcogens and halogens. They were ranked by their free energy in ωB97M-V, the main method, less 8 kJ/mol for each bound water, which is our estimate of its gain from outer waters. The lowest was given outer waters, as were any close second and any likely form with one or two more bound waters, which may last only among outer ones. The lowest of those was then taken, by that method and the potential's vibrations, or by DFT's own where those were in doubt. It's used in every method. The model with no outer waters uses the form from which that cluster was begun, which needn't be its own lowest. Except under its clusters, a species is described below as it is with no outer waters.", "outer_waters": "The learned potential searched about 250 arrangements of the outer waters on that form, and B3LYP-D4 relaxed the whole of the likeliest cluster in which the solute keeps its protons and ligands. Its vibrations are from one-sided differences of DFT's forces, less the potential's estimate of their anharmonic error. A solute X has the chemical potential of X(H₂O)₁₂, less that of (H₂O)₁₂ at a twelfth of the liquid's concentration. One minimum so stands for the liquid's many arrangements. Bound waters may come off as it relaxes, which leaves more than 12 outer ones, and those further ones are subtracted at water's own chemical potential. The solute's conformation isn't searched again among the waters, so it may keep an inner hydrogen bond that they would really open. A free ligand, or an ion with only water's ligands, usually has the mean of two or three independent searches. Any CCSD(T) value with outer waters is ωB97M-V's, plus what CCSD(T) changes in the reaction without them, in which each proton is for this counted as H₃O⁺ less H₂O. There is none if a species has another form among the waters.", "free_energies": "All methods share the terms for nuclear motion: a rigid rotor with B3LYP-D4's unscaled harmonic vibrations, from differences of its forces, with Grimme's free-rotor entropy for modes under about 100 cm⁻¹. Small imaginary wavenumbers, which waters' nearly free turns often give, count as real. The terms include the spin's multiplicity and the symmetry number, which for a complex and its clusters is that of its donors on the nearest ideal polyhedron, halved if it's chiral and its ligand isn't. A linear complex has the whole molecule's, if that is larger. Other forms, conformers and orbital degeneracy aren't counted. Solutes are at 1 mol/L, and water is the pure liquid.", "energies": "Final energies are single points by PySCF, in the def2-TZVPD basis with density fitting, in SMD's continuum of water at 25 °C, with SMD18's radii for Br and I and at least 2 Å for each metal. Elements past Kr have def2's scalar-relativistic core potentials, and there is no other relativity, no spin–orbit coupling and no counterpoise correction. The second continuum is C-PCM, with 1.2 times the van der Waals radii (1.32 Å for H, and at least 2.4 Å for metals) and no surface tensions. The values in a vacuum are on the same structures. There most ions with two or more negative charges don't bind their last electrons, which only the basis holds in. CCSD(T) is a composite estimate of its basis limit in a vacuum, with ωB97M-V's solvation energy added: Hartree–Fock in quadruple zeta, MP2's correlation extrapolated from triple and quadruple zeta (both by PySCF), and Psi4's DLPNO-CCSD(T) less its local MP2 in triple zeta, with its normal cut-offs, but for a tight one on pairs and looser ones on triples. The bases are jun-cc-pV(n+d)Z for H, B to F and Al to Cl, cc-pwCVnZ for the d block, and aug-cc-pwCVnZ less its highest diffuse shell for the heavier p block, with core potentials from Cu on. The d block's outer cores and the heavier p block's d shells are correlated, and other cores are frozen. On 14 small reactions of ours, the local approximation was 0.014 eV (0.6% of their mean size) from canonical CCSD(T) on average, and at most 0.04 eV (3%), and bound every complex a little too weakly.", "water": "With outer waters, a water molecule's chemical potential is the step from (H₂O)₁₂ to (H₂O)₁₃, by the means of about 16 searches of each. Without them, it's that of one molecule in the continuum, at 55.34 mol/L.", "protons": "With outer waters, the proton's chemical potential is calculated, as the step from (H₂O)₁₂ to H⁺(H₂O)₁₂. Without them it isn't calculated: its hydration free energy is −1112.5 kJ/mol, which Tissandier and colleagues derived from measurements (as given by Kelly, Cramer and Truhlar, J. Phys. Chem. B 111, 408).", "properties": "Charges, spins and Wiberg's bond orders are of ωB97M-V's orbitals in SMD, in intrinsic atomic orbitals that are built on the free atoms' Hartree–Fock orbitals. The frontier levels are that calculation's too, where the lowest empty one is often a diffuse state, and the dipole is about the centre of mass.", "tests": "Of 464 species that were searched again with twice the starts, 13 came out over 14 kJ/mol lower with outer waters, which is 2.5 powers of ten in a constant, and 13 as much higher. The largest fall was 25 kJ/mol. Of 925 searches of outer waters on ions that had several, 1 ended over 25 kJ/mol above their middle one, or the lower of two. Such a stray is left out, but wouldn't be noticed in a complex with a ligand, which nearly always has only one. In 189 reactions with no outer waters, ωB97M-V/def2-QZVPPD was 2.9 kJ/mol from the main method on average (4.2% of their free energies' mean size). In 189 reactions with no outer waters, ωB97M-V by Psi4 was 0.9 kJ/mol from the main method on average (1.3% of their free energies' mean size).", "runs": "The runs below include those on rival forms, whose warnings needn't apply to the forms that are used."}, "results": [{"model": "with 12 outer waters", "equation": "[As(C₃H₃O₄)(OH)₂] ⇌ [As(C₃H₂O₄)(OH)₂]⁻ + H⁺", "known_error": "Against 183 pKa values of complexes and oxoacids that were measured, or follow from measured constants, ωB97M-V's values with 12 outer waters were 1.6 powers of ten off on average (26% of their mean size), with a mean error of −0.3. The other methods' average misses were: PBE0-D3(BJ) 2.2, r²SCAN-D4 2.6, CCSD(T) 2.1 (on 81). Between like-charged cases that differ only in the ion or the ligand, the 1548 changes were off by 55% of their measured mean size, and 90% of the 1221 of a power of ten or more had the right sign. Within one oxidation state, the 563 changes were off by 80% of their measured mean size, and 85% of the 362 of a power of ten or more had the right sign. The check of ωB97M-V, whose marks were 2 powers of ten, 50% and 85%, was missed. For the 50 with this case's charges, the mean error was −1.0, with a standard deviation of 2.2. For the 3 with this ion, the mean error was +0.2. Too few have this ligand to give an error for those.", "scatter": "Independent searches of one solute's outer waters scatter by about 6 kJ/mol, which here is a standard deviation of about 1.4 in the value.", "pKa": {"ωB97M-V": 1.9, "PBE0-D3(BJ)": 0.9, "r²SCAN-D4": 0.4}, "agreement": "The 3 methods agree in sign, and span 1.5, or 79% of ωB97M-V's value. They share the structures and the model of the water, whose errors aren't in that spread."}, {"model": "with no outer waters", "equation": "[As(C₃H₃O₄)(OH)₂] ⇌ [As(C₃H₂O₄)(OH)₂]⁻ + H⁺", "known_error": "Against 184 pKa values of complexes and oxoacids that were measured, or follow from measured constants, ωB97M-V's values with no outer waters were 3.7 powers of ten off on average (61% of their mean size), with a mean error of −1.6. The other methods' average misses were: PBE0-D3(BJ) 3.7, r²SCAN-D4 3.6, LC-ωPBE-D3(BJ) 3.8, CCSD(T) 4.3 (on 98). Between like-charged cases that differ only in the ion or the ligand, the 1583 changes were off by 91% of their measured mean size, and 87% of the 1256 of a power of ten or more had the right sign. Within one oxidation state, the 564 changes were off by 118% of their measured mean size, and 85% of the 363 of a power of ten or more had the right sign. The check of ωB97M-V, whose marks were 2 powers of ten, 50% and 85%, was missed. For the 51 with this case's charges, the mean error was −1.4, with a standard deviation of 3.9. For the 3 with this ion, the mean error was +1.4. Too few have this ligand to give an error for those.", "pKa": {"ωB97M-V": 5.3, "PBE0-D3(BJ)": 8.0, "r²SCAN-D4": 6.6, "LC-ωPBE-D3(BJ)": 8.2, "CCSD(T)": 8.0}, "agreement": "The 5 methods agree in sign, and span 2.9, or 55% of ωB97M-V's value. They share the structures and the model of the water, whose errors aren't in that spread.", "in_another_continuum": {"ωB97M-V in C-PCM": 4.7}}], "species": [{"species": "[As(C₃H₃O₄)(OH)₂]", "spin": "singlet", "coordination_number": 3, "shape": "trigonal pyramidal", "bonds_to_the_centre": [{"donor": "carboxyl O of C₃H₃O₄", "B3LYP-D4_lengths_Å": [1.952], "ωB97M-V_bond_orders": [0.56]}, {"donor": "OH", "B3LYP-D4_lengths_Å": [1.777, 1.799], "ωB97M-V_bond_orders": [0.87, 0.84]}], "ωB97M-V_charges_e": {"As": 1.42, "C₃H₃O₄": -0.58, "OH, on average": -0.42}, "the_ligands'_movable_protons_are_on": {"carboxyl O": 1}, "most_positive_proton": {"on": "O", "ωB97M-V_charge_e": 0.418, "B3LYP-D4_bond_length_Å": 0.974}, "ωB97M-V_levels_eV": {"highest filled": -10.399, "lowest empty": 0.919}, "ωB97M-V_dipole_D": 7.97, "CCSD_T1_diagnostic": 0.0161, "symmetry_number": 1, "searched": {"relaxations by the learned potential": 440, "constitutions ranked by DFT": 29}, "B3LYP-D4_atoms_Å": "As 0.000 0.000 0.000; O 0.772 0.605 -1.687; C 0.182 1.560 -2.348; O -0.810 2.166 -1.928; C 0.825 1.862 -3.683; C 0.217 2.968 -4.530; O 0.689 3.259 -5.616; O -0.839 3.609 -4.056; H 1.886 2.109 -3.513; H 0.832 0.938 -4.284; O 0.711 1.335 0.973; O 1.345 -1.132 0.262; H -1.075 3.224 -3.160; H 0.058 2.048 1.090; H 2.217 -0.697 0.288", "its_clusters_with_outer_waters": [{"hydrogen_bonds_given_to_the_outer_waters": 2, "hydrogen_bonds_taken_from_them": 3, "ωB97M-V_charge_on_them_e": 0.01, "B3LYP-D4_bonds_to_the_centre_Å": {"carboxyl O of C₃H₃O₄": [1.951], "OH": [1.768, 1.79]}}], "the_first_cluster's_B3LYP-D4_atoms_Å": "As 0.000 0.000 0.000; O 0.278 0.112 -1.928; C -0.605 0.558 -2.769; O -1.682 1.073 -2.455; C -0.203 0.358 -4.213; C -0.801 1.319 -5.215; O -0.295 1.470 -6.323; O -1.903 1.956 -4.887; H 0.887 0.358 -4.315; H -0.549 -0.653 -4.501; O 0.100 1.757 0.327; O 1.714 -0.365 0.237; H -2.122 1.746 -3.931; H -0.813 2.177 0.335; H 2.329 0.180 -0.335; O 3.041 2.036 -4.152; H 3.176 1.485 -3.355; H 2.882 1.429 -4.909; O -1.365 4.421 -1.878; H -1.886 4.818 -2.612; H -0.641 3.943 -2.329; O -1.925 8.308 -4.220; H -2.577 8.789 -4.752; H -2.255 7.379 -4.184; O 1.928 3.380 -0.929; H 1.238 2.861 -0.454; H 1.528 3.570 -1.805; O 3.302 1.106 -1.413; H 2.904 2.002 -1.234; H 4.224 1.169 -1.121; O 2.398 0.622 -6.478; H 2.841 1.024 -7.240; H 1.460 0.905 -6.547; O -2.249 3.018 0.228; H -2.035 3.539 -0.592; H -2.955 2.409 -0.035; O 0.777 3.427 -3.484; H 1.554 2.906 -3.800; H 0.535 4.042 -4.214; O -0.179 5.112 -5.442; H -0.308 4.723 -6.340; H 0.133 6.040 -5.566; O -0.604 3.780 -7.811; H -1.512 3.903 -8.126; H -0.605 2.906 -7.360; O -2.482 5.601 -4.124; H -3.258 5.227 -4.568; H -1.698 5.351 -4.684; O 0.463 7.788 -5.501; H 0.473 8.204 -6.376; H -0.389 8.074 -5.088"}, {"species": "[As(C₃H₂O₄)(OH)₂]⁻", "spin": "singlet", "coordination_number": 4, "shape": "seesaw", "opposite_each_other": ["OH and carboxyl O of C₃H₂O₄"], "bonds_to_the_centre": [{"donor": "carboxyl O of C₃H₂O₄", "B3LYP-D4_lengths_Å": [1.928, 2.542], "ωB97M-V_bond_orders": [0.59, 0.14]}, {"donor": "OH", "B3LYP-D4_lengths_Å": [1.804, 1.812], "ωB97M-V_bond_orders": [0.82, 0.8]}], "ωB97M-V_charges_e": {"As": 1.38, "C₃H₂O₄": -1.47, "OH, on average": -0.45}, "most_positive_proton": {"on": "O", "ωB97M-V_charge_e": 0.406, "B3LYP-D4_bond_length_Å": 0.974}, "ωB97M-V_levels_eV": {"highest filled": -9.569, "lowest empty": 1.051}, "ωB97M-V_dipole_D": 9.12, "CCSD_T1_diagnostic": 0.0167, "symmetry_number": 0.5, "searched": {"relaxations by the learned potential": 220, "constitutions ranked by DFT": 22}, "B3LYP-D4_atoms_Å": "As 0.000 0.000 0.000; O 1.745 -1.287 -1.326; C 2.918 -1.275 -0.843; O 3.951 -1.647 -1.441; C 3.071 -0.724 0.590; C 2.079 -1.308 1.572; O 0.791 -1.070 1.395; O 2.441 -1.996 2.522; H 4.085 -0.901 0.961; H 2.900 0.365 0.529; O -1.355 0.499 1.095; O -0.952 -1.368 -0.691; H -1.863 -0.254 1.446; H -0.352 -1.861 -1.279", "its_clusters_with_outer_waters": [{"hydrogen_bonds_given_to_the_outer_waters": 2, "hydrogen_bonds_taken_from_them": 8, "ωB97M-V_charge_on_them_e": -0.28, "B3LYP-D4_bonds_to_the_centre_Å": {"carboxyl O of C₃H₂O₄": [1.93], "OH": [1.789, 1.794]}}], "the_first_cluster's_B3LYP-D4_atoms_Å": "As 0.000 0.000 0.000; O 2.044 -1.226 -1.394; C 3.196 -0.941 -0.956; O 4.269 -1.179 -1.563; C 3.261 -0.255 0.417; C 2.388 -0.949 1.435; O 1.090 -0.937 1.287; O 2.875 -1.552 2.398; H 4.290 -0.216 0.786; H 2.888 0.773 0.275; O -1.063 0.556 1.334; O -0.953 -1.466 -0.381; H -1.265 -0.152 2.020; H -0.803 -1.818 -1.312; O -2.160 -5.610 0.184; H -1.878 -4.814 0.710; H -3.091 -5.454 -0.034; O 1.807 -4.026 -0.851; H 1.707 -3.067 -1.021; H 1.004 -4.447 -1.238; O -0.805 -2.582 -2.796; H 0.036 -2.405 -3.278; H -0.748 -3.533 -2.547; O -1.507 -1.287 3.246; H -1.500 -2.116 2.713; H -0.648 -1.319 3.730; O 1.432 -4.174 1.885; H 1.901 -3.403 2.249; H 1.635 -4.150 0.918; O -0.482 -5.178 -1.891; H -0.431 -5.946 -2.480; H -1.135 -5.413 -1.179; O 6.738 -0.865 -0.424; H 7.347 -1.278 -1.054; H 5.844 -0.972 -0.832; O 1.660 -1.979 -3.935; H 1.883 -1.640 -3.028; H 2.246 -2.750 -4.022; O -1.204 -3.438 1.502; H -0.274 -3.709 1.706; H -1.105 -2.761 0.789; O 3.935 -3.751 -2.771; H 4.133 -2.838 -2.471; H 3.224 -4.027 -2.157; O 0.975 -1.470 4.511; H 1.036 -2.284 5.034; H 1.641 -1.578 3.797; O 0.653 2.072 2.995; H 0.020 1.601 2.410; H 0.255 2.943 3.137"}], "run_times": ["a search by a learned potential (OrbMol-v2, with a cheap continuum), with single points by B3LYP-D4 in C-PCM water in PySCF (18 atoms): 190 s on 16 vCPUs (AMD EPYC).", "relaxation of the likeliest forms by B3LYP-D4 in C-PCM water, in PySCF, 3 runs (15 to 18 atoms): 149 to 522 s each on 8 vCPUs (AMD EPYC, Intel Xeon).", "a search by a learned potential (OrbMol-v2, with a cheap continuum), with single points and forces by B3LYP-D4 in C-PCM water in PySCF, 2 runs (17 to 21 atoms): 264 to 268 s each on 16 vCPUs (AMD EPYC).", "a search by a learned potential (OrbMol-v2, with a cheap continuum), with single points by B3LYP-D4 in C-PCM water in PySCF (3 atoms): 18 s on 8 vCPUs (AMD EPYC).", "relaxation of the likeliest forms by B3LYP-D4 in C-PCM water, in PySCF (3 atoms): 17 s on 4 vCPUs (AMD EPYC).", "vibrations by B3LYP-D4 in C-PCM water, in PySCF, 2 runs (3 to 11 atoms): 5 to 291 s each on 4 vCPUs (AMD EPYC).", "def2-TZVPD single points in PySCF, in four functionals in SMD water, and in ωB97M-V also in C-PCM and a vacuum, 9 runs (3 to 15 atoms): 11 to 519 s each on 4 vCPUs (AMD EPYC, Intel Xeon).", "vibrations by B3LYP-D4 in C-PCM water, in PySCF, 4 runs (12 to 15 atoms): 94 to 266 s each on 16 vCPUs (AMD EPYC, Intel Xeon).", "a search for forms with more bound waters by a learned potential (OrbMol-v2, with a cheap continuum), with single points by B3LYP-D4 in C-PCM water in PySCF (18 atoms): 44 s on 8 vCPUs (AMD EPYC).", "a search of outer waters by a learned potential (OrbMol-v2, with a cheap continuum), 3 runs (50 to 51 atoms): 520 to 1,007 s each on 32 vCPUs (AMD EPYC, Intel Xeon).", "relaxation with outer waters by B3LYP-D4 in C-PCM water, in PySCF, 3 runs (50 to 51 atoms): 841 to 1,208 s each on 16 vCPUs (AMD EPYC, Intel Xeon).", "vibrations with outer waters by B3LYP-D4 in C-PCM water, in PySCF, 4 runs (50 to 51 atoms): 1,836 to 2,251 s each on 32 vCPUs (AMD EPYC).", "def2-TZVPD single points in PySCF, in three functionals in SMD water (51 atoms): 716 s on 32 vCPUs (Intel Xeon).", "def2-TZVPD single points in PySCF, in three functionals in SMD water, 2 runs (50 atoms): 1,095 to 1,288 s each on 16 vCPUs (AMD EPYC, Intel Xeon)."]}